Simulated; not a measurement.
{"formula": "ZrTi2Ga", "space_group": "P4/mmm", "property": "optical response and colour of a metal", "method": {"name": "r²SCAN", "program": "dft", "known_error": "In our tests on 21 metals, its reflectance near 633 nm missed the measured one by 4 percentage points in the median, but by 19 to 28 in copper, TiN and AuAl₂, and in an earlier test by 38 in VN."}, "notes": ["The spectrum is that of independent particles, without local fields or spin–orbit coupling. The free electrons' damping isn't calculated, but taken as 0.1 eV. The transitions between bands are smeared by 0.1 eV, and their lifetimes, which would smooth peaks and dips, are left out.", "A reflectance is a flat surface's at normal incidence, and the colour is that of its mirror reflection in daylight. They and ε are means over polarisations. The film is free-standing and has that mean ε, and the sunlight is AM1.5G. The sphere is far smaller than the wavelength, and a value for a range is a mean over photon energy. The dip is the lowest clear local minimum from 390 to 750 nm, and its place is only rough.", "These are the figures of the magnetic order that is given, and can change much with that order. The plasma energy and colour can be far off if the moments are false.", "The lowest plasmon is taken as the first energy at which ε₁ rises through zero with an ε₂ under 2, or under 5 if that zero is sharp. The strongest peak of energy loss can lie far higher. Over 8 eV ε₁ often grazes zero, so the plasmon can be many eV wide, and another zero could have counted. Its energy hasn't been tested against measurement.", "The remaining notes are on the crystal's structure and ground state.", "r²SCAN can give a metal moments that are too large, or that the real one lacks, and can choose the wrong order."], "structure": {"cell": {"a": 4.128, "c": 4.205}, "sites": [["Zr", "1a", 0, 0, 0], ["Ti", "2e", 0, 0.5, 0.5], ["Ga", "1c", 0.5, 0.5, 0]], "relaxed_in": "r²SCAN", "starting_structure": "a calculated one from the Alexandria database"}, "values": {"unscreened_plasma_energy_of_free_electrons_eV": 2.38, "least_unscreened_plasma_energy_over_polarisations_eV": 2.15, "polarisation_of_plasmon_and_onset": "across c", "lowest_plasmon_eV": 16.15, "interband_onset_eV": null, "reflectance_percent": {"450 nm": 56, "550 nm": 55, "633 nm": 56, "650 nm": 55}, "permittivity_at_633_nm": {"ε1": 1.6, "ε2": 24}, "dip_in_reflectance": {"wavelength_nm": 390, "reflectance_percent": 47}, "interband_ε2": {"0.5 eV": 97, "0.75 eV": 63, "1 eV": 46, "1.25 eV": 36, "1.5 eV": 26, "2 eV": 24, "3 eV": 13, "5 eV": 8.6}, "colour_CIELAB": {"L*": 79, "a*": 0, "b*": 0, "C*": 0}, "sunlight_absorbed_by_an_opaque_piece_percent": 40, "daylight_through_a_10_nm_film_percent": 20, "width_of_hyperbolic_range_eV": 0.0, "absorption_of_a_small_sphere_in_water_um2_per_um3": {"400 to 700 nm": 14, "700 to 1350 nm": 4.8}, "mean_interband_ε2_from_800_to_2500_nm": 51}, "ground_state": {"method": "r²SCAN", "program": "dft", "energy_above_hull_meV_per_atom": 75, "magnetic_order": "antiferromagnetic"}, "notes_on_the_results": {"notes": ["The free electrons' plasma energy is 2.38 eV (2.5 across c and 2.1 along c). The plasmon is given for light polarised across c, where the crystal conducts best. That polarisation's ε₁ first rises through zero at 0.22 eV, but with an ε₂ of 145 that is too damped to count as a plasmon. The lowest zero that is sharp, or has little loss, is the plasmon at 16.15 eV.", "Up to 8 eV, the mean ε₂ of the transitions between bands has a local peak of 16 at 3.5 eV. For light polarised across c, the ε₂ of the transitions between bands is already over 1 at 0.3 eV, the lowest energy that is looked at, so no onset is given. A clear window, in which it stays under 1 just above the plasmon, is looked for only where the plasmon lies under 5 eV.", "The absorption of a small sphere of it in water has no strong, clear peak between 0.5 and 5 eV, but rises to 57 μm² per μm³ by 5 eV. The sphere's plasmon needs ε₁ near −3.5 and a small ε₂.", "From 3.03 eV to 3.50 eV, ε₁ is negative for one polarisation and positive for another, and that is the widest of several such stretches. But to count as hyperbolic it has to be larger in size than ε₂ in both, and no such range is 0.05 eV wide. Within that stretch it comes nearest at 3.11 eV, where ε is −1.0 + 13i across c and 0.98 + 13i along c."]}, "run_times": {"this_property": ["r²SCAN single point with independent-particle optics (8 atoms, 1,568 k-points, 784-point k-mesh for the optics, 123 bands, k·p interpolation between the k-points, spin-polarised): 76 s on 16 vCPUs (AMD EPYC)."]}}